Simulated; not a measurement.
{"property": "capture of carriers at a defect's level", "host": "bixbyite In₂O₃", "formula": "In2O3", "space_group": "Ia-3", "defect": "Mg on a site of In next to Mg on a site of In", "symbol": "Mg_In–Mg_In", "level": "(-1/-2)", "lies_on": "site 1 of In's 2 kinds (6 O at a mean 2.18 Å in the crystal) and site 2 of In's 2 kinds (6 O at a mean 2.19 Å in the crystal)", "series": ["Capture at the levels of Mg_In–Mg_In in bixbyite In₂O₃", "Capture at the (-1/-2) level of Mg_In in bixbyite In₂O₃, alone and with a neighbouring defect"], "method": "Every value is calculated by DFT, and not measured, in our plane-wave PAW DFT code. Each is under its method's name: the screened hybrid HSE06; DD-r²SCAN, which is r²SCAN with a share of 1/ε∞ = 0.232 of unscreened exact exchange; the middle-range hybrid HISS; or plain r²SCAN, whose gap is too narrow. The cell has 160 sites, on r²SCAN's lattice, with one mean-value k-point and smooth cutoffs centred on 510 eV (HSE06 and HISS) and 540 eV (DD-r²SCAN and r²SCAN). Each charge's start came from a search of many sites, shapes and spins in r²SCAN and HSE06, on an earlier build. HSE06 relaxed those starts. To find two states that a downhill path joins, one charge's structure is then given the other charge and relaxed. Each method relaxed both states at those spins, and followed each along the line through the minima, with closed shells kept unpolarised. Lower electronic states were searched for at both minima's structures, and not at the other points. The points take a looser SCF tolerance than the default, which moved a test's energy by under 0.2 meV. Where the carrier leaves its orbital on the defect, the difference of the two curves is extended as a straight line. Levels have Kumagai and Oba's correction (Phys. Rev. B 89, 195205), and count from that method's own band edges. The ions beyond the cell are added, as a second vibration that a point charge displaces, to the relaxation energies, Huang–Rhys factors, light, barriers and cross-sections. Cross-sections follow Alkauskas, Yan and Van de Walle (Phys. Rev. B 90, 075202), on each method's anharmonic curves. All take HSE06's electron–phonon coupling with the bands within 26 meV of the edge, uncorrected for the cell's charge, and a point charge's Sommerfeld factor at HSE06's harmonic mean mass. That analysis is by our own code. There is no spin–orbit coupling, dispersion term, vibrational entropy or narrowing of the gap by vibrations.", "lab_check": {"result": "This kind missed most of the marks that were set before it was compared with measurements. Only its levels passed. The figures are HSE06's, mostly for Si, Ge and GaN, and no gate oxide or silicon nitride was checked.", "levels": "Passed in HSE06 and DD-r²SCAN, and missed in the other two. 55 of 57 were found, and missed by 0.13 eV on average (10% of the gap), and by up to 0.67. DD-r²SCAN's missed by 0.13, HISS's by 0.18 and r²SCAN's by 0.28. Differences within a host missed by 0.14 eV, which is 90% of their mean size, though those over 0.2 eV had the right sign in 93% of pairs. The only three in oxides (Ga₂O₃ and ZnO) were all about 0.4 eV too shallow (34 to 71% of their depth). HSE06's gaps of GaN and AlN are 8% too narrow, and the other hybrids' 5 to 16% too wide. Oxides' gaps may be further off.", "relaxation_energies": "Missed. 20 were too large by 0.17 eV on average (53% of the measured mean), as an offset and not a factor, and the other hybrids' were larger still. In GaN about 0.07 eV of that comes from how the measured ones are defined. Changes within a host were good to 28%, and those over 0.1 eV had the right sign in 96% of pairs. Ten phonon energies were 37% too low, largely as they leave out the ions beyond the cell.", "light": "Missed. All 16 energies were too low, by 0.45 eV on average (17%; DD-r²SCAN's missed by 12% and HISS's by 11%) and by up to 1.3 in ZnO, though changes over 0.2 eV within a host all had the right sign. Ten widths in GaN were within 11% on average, but their order was unreliable.", "cross_sections": "Missed badly. 30 of 44 got a value. The 16 that release under three times their relaxation energy were off by a median factor of 10, and by up to 10⁵. The other 14 were off by a median factor of about 6,000, and by up to 10¹⁰ or more, nearly all too low, as were all 7 at attractive centres.", "barriers": "Missed. The cross-sections' own had a value for only 11, which missed by 0.02 eV on average, or as much as their size. Of the 16 classical barriers on the curves, 8 were under 0.1 eV, and the rest were 0.12 to 2.3 eV. So a high barrier or a small cross-section here doesn't show that the real capture is slow."}, "known_error": "A random sample, of 69 levels of 25 defects, was repeated in HSE06 in a cell about twice as large, at one k-point. In gaps over 2 eV the levels moved by 0.3% of the gap on average, the relaxation energies by 1.5% of their mean and the barriers by 5% of theirs. In narrower gaps those were 1.3%, 7% and 27%, the last mostly in a few cases. Cross-sections typically moved under twofold, but at worst by over 10⁵ (in Ge). By the later, fuller set of those repeats, about one in nine distances between the minima, and one in seven Huang–Rhys factors, moved by 10% or more. Searching 26 crossings in all coordinates changed their barriers by about 20% of their mean, and lowered 5 by over 0.1 eV. In a small cell, VASP's HSE06 repeated 172 sums of the two relaxation energies to 0.3% of their mean in the wider gaps, and to 0.5% in the narrower. In one more it ended in another electronic state, and was 55% higher. A barrier that rests on an extended curve is rough. Searching 61 defects again, with three times the random moves, found a lower state at 7 of their 183 stable charges (4%).", "definitions": "Q is the mass-weighted distance along the straight line from the higher charge's minimum (x = 0) to the lower's (x = 1). A charge's relaxation energy is its energy at the other's structure above its own minimum. Its phonon energy is from the cell's curvature along Q about that minimum, and its Huang–Rhys factor counts the phonons in its relaxation. A barrier on the curves is the least classical energy at which the two states meet, with the carrier at its band's edge. Tunnelling or a crossing off the line can make a real activation energy far lower, and a repulsive centre's field adds to it. Marcus's is (released − λ)²/4λ, for the mean relaxation energy λ, where the two are within twofold. A capture is inverted if it releases more than the final charge's relaxation energy. Light's energies are vertical ones, between the level and that band's edge. They're given where they lie in the gap and both charges keep the carrier on the defect, and don't show that it glows. A width is at half height, for a Gaussian. It takes one vibration along the line for all those in the cell, and so is narrower than they would give wherever soft and stiff ones both take part. A cross-section is for direct capture by many phonons alone, into one final structure, and is the coefficient over √(3kT/m), with the density-of-states mass. It leaves out capture through excited or hydrogen-like states, other vibrations, Auger capture and light, so a real one can be far larger. The carrier is taken to be in its band, though many oxides trap holes by themselves. A host's atom between the sites, with an empty site beside it, has sometimes just swung aside by about 1 Å, with its bonds whole. A small v is a vacancy.", "notes_with_values_in_HSE06_unless_they_name_another_method": ["In this host HSE06 traps a hole with no defect, about 0.12 eV from its band's edge. So a defect binds one only by as much as its level is deeper than that.", "Some of these results are doubtful; see the notes after them."], "band_gap_eV": {"HSE06": 2.6, "DD-r²SCAN": 3.52, "HISS": 3.55, "r²SCAN": 1.67}, "level_above_valence_band_eV": {"HSE06": 1.39, "DD-r²SCAN": 1.95, "HISS": 1.9, "r²SCAN": 0.77}, "distance_between_the_minima_u½Å": {"HSE06": 2.88, "DD-r²SCAN": 3.04, "HISS": 3.21, "r²SCAN": 2.11}, "longest_move_of_an_atom_Å": {"HSE06": 0.26, "DD-r²SCAN": 0.26, "HISS": 0.28, "r²SCAN": 0.18}, "part_of_each_relaxation_energy_from_ions_beyond_the_cell_eV": 0.22, "states": [{"charge": -1, "net_spin_μB": 1, "structure_in_HSE06": "One Mg lies on a 6-fold site of In, with 6 O at 2.10 to 2.18 Å. One Mg lies on a 6-fold site of In, with 6 O at 2.12 to 2.26 Å. Those two atoms are 3.96 Å apart.", "relaxation_is_a_rough_one_from_an_extended_curve_in": "r²SCAN", "relaxation_energy_eV": {"HSE06": 0.87, "DD-r²SCAN": 1.08, "HISS": 1.26, "r²SCAN": 0.48}, "phonon_energy_meV": {"HSE06": 28, "DD-r²SCAN": 29, "HISS": 30, "r²SCAN": 26}, "Huang_Rhys_factor": {"HSE06": 26.0, "DD-r²SCAN": 32.0, "HISS": 38.0, "r²SCAN": 13.0}}, {"charge": -2, "net_spin_μB": 0, "structure_in_HSE06": "One Mg lies on a 6-fold site of In, with 6 O at 2.06 to 2.27 Å. One Mg lies on a 6-fold site of In, with 6 O at 2.14 to 2.21 Å. Those two atoms are 3.75 Å apart.", "relaxation_energy_eV": {"HSE06": 1.37, "DD-r²SCAN": 1.49, "HISS": 1.61, "r²SCAN": 0.96}, "phonon_energy_meV": {"HSE06": 39, "DD-r²SCAN": 39, "HISS": 39, "r²SCAN": 40}, "Huang_Rhys_factor": {"HSE06": 33.0, "DD-r²SCAN": 36.0, "HISS": 39.0, "r²SCAN": 22.0}}], "electron_capture": {"reaction": "Mg_In–Mg_In(-1) + e⁻ → Mg_In–Mg_In(-2)", "centre": "repulsive", "energy_released_eV": {"HSE06": 1.22, "DD-r²SCAN": 1.57, "HISS": 1.65, "r²SCAN": 0.9}, "barrier_on_the_curves_eV": {"HSE06": 0.0, "DD-r²SCAN": 0.0, "HISS": 0.0, "r²SCAN": 0.0}, "Marcus's_barrier_eV": {"HSE06": 0.0, "DD-r²SCAN": 0.02, "HISS": 0.01}, "emitted_light_eV": {"DD-r²SCAN": 0.08}, "absorbed_light_that_frees_the_carrier_eV": {"HSE06": 2.09, "DD-r²SCAN": 2.65, "HISS": 2.9}, "direct_multiphonon_cross_section_at_300_K_cm²": {"HSE06": 1.5e-17, "DD-r²SCAN": 2.1e-17, "HISS": 2.3e-17, "r²SCAN": 9.3e-18}, "its_range_among_the_hybrids_in_decades": 0.2, "in_HSE06": {"coupling_eV_per_u½Å": 0.0078, "coupling_taken_at": "Mg_In–Mg_In(-2)", "Sommerfeld_factor_at_300_K": 0.035, "coefficient_at_300_K_cm³_per_s": 3.7e-10, "cross_section_cm²": {"150 K": 7.1e-18, "450 K": 1.9e-17}, "its_activation_energy_near_300_K_eV": 0.02}}, "hole_capture": {"reaction": "Mg_In–Mg_In(-2) + h⁺ → Mg_In–Mg_In(-1)", "centre": "attractive", "energy_released_eV": {"HSE06": 1.39, "DD-r²SCAN": 1.95, "HISS": 1.9, "r²SCAN": 0.77}, "barrier_rests_on_an_extended_curve_in": "HSE06, DD-r²SCAN, HISS and r²SCAN", "barrier_on_the_curves_eV": {"DD-r²SCAN": "0.2 to 0.4, by where the extension begins", "r²SCAN": 0.06}, "Marcus's_barrier_eV": {"HSE06": 0.02, "DD-r²SCAN": 0.09, "HISS": 0.04}, "emitted_light_eV": {"HSE06": 0.51, "DD-r²SCAN": 0.87, "HISS": 0.64}, "its_width_at_0_K_eV": {"HSE06": 0.35, "DD-r²SCAN": 0.39, "HISS": 0.43}, "absorbed_light_that_frees_the_carrier_eV": {"DD-r²SCAN": 3.44, "HISS": 3.51}, "doubts_on_the_cross_section": "A value over 8.5e-15 cm² passes what s-wave scattering allows at 300 K, so it only shows that the capture is very fast.", "direct_multiphonon_cross_section_at_300_K_cm²": {"HSE06": 2e-14, "HISS": 1.7e-14, "r²SCAN": 1.1e-13}, "its_range_among_the_hybrids_in_decades": 0.1, "in_HSE06": {"coupling_eV_per_u½Å": 0.013, "coupling_taken_at": "Mg_In–Mg_In(-1)", "Sommerfeld_factor_at_300_K": 65.0, "coefficient_at_300_K_cm³_per_s": 1e-07, "cross_section_cm²": {"150 K": 2.5e-14, "450 K": 2.3e-14}, "its_activation_energy_near_300_K_eV": 0.0}}, "agreement_between_methods": {"the_level_lies": {"in the gap's upper half": "HSE06, DD-r²SCAN and HISS", "in the gap's lower half": "r²SCAN"}, "the_lower_barrier_on_the_curves_is": {"the electron's": "HSE06, HISS and r²SCAN"}, "the_electron's_capture_is": {"not inverted": "HSE06 and r²SCAN", "inverted": "DD-r²SCAN and HISS"}, "the_hole's_capture_is": {"inverted": "HSE06, DD-r²SCAN, HISS and r²SCAN"}, "range_of_λ_among_the_hybrids_as_percent_of_its_mean": 24}, "atoms_in_HSE06": {"orbital_that_takes_the_carrier": "By Löwdin's projections at x = 0.5 and one k-point, which can make like atoms differ, it has 61% on O1 (mostly p), 8% on O2 (mostly p) and 6% on O11 (mostly p), and 2% on the half of the atoms that is furthest from the defect.", "bonds_and_near_distances_that_change_most_Å_from_-1_to_-2": ["In2–O1 2.559 → 2.159", "O5–Mg1 2.137 → 2.265", "In1–O1 2.266 → 2.138", "O1–Mg2 2.259 → 2.137", "O3–Mg2 2.117 → 2.215", "In2–O12 2.109 → 2.198"], "columns": "atom | place at x = 0, in Å from the defect's middle | move to x = 1, in Å | moments at x = 0 and 1, in μB | Bader charges likewise", "nearest_atoms": ["Mg1 | -1.50 0.00 -1.30 | 0.11 0.05 0.06 | 0.00 0.00 | 1.76 1.76", "Mg2 | 1.50 0.00 1.30 | -0.07 0.05 -0.05 | 0.00 0.00 | 1.76 1.76", "O1 | 0.17 0.82 -0.34 | -0.08 0.15 0.19 | 0.77 0.00 | -0.93 -1.45", "O2 | 0.10 -0.89 -2.33 | -0.01 -0.04 -0.05 | 0.09 0.00 | -1.34 -1.38", "O3 | 2.80 -0.92 2.69 | 0.00 0.00 0.00 | 0.00 0.00 | -1.38 -1.36", "O4 | 2.42 -1.36 -0.05 | -0.01 -0.01 -0.01 | 0.01 0.00 | -1.37 -1.37", "O5 | -2.66 -1.37 -2.46 | 0.00 0.00 0.00 | 0.00 0.00 | -1.37 -1.36", "O6 | 0.47 1.44 2.52 | 0.02 0.00 0.10 | 0.03 0.00 | -1.36 -1.37", "O7 | 0.06 -1.30 2.23 | 0.00 0.00 0.01 | 0.00 0.00 | -1.37 -1.37", "O8 | 2.85 1.39 0.32 | 0.02 -0.01 0.01 | 0.00 0.00 | -1.37 -1.37", "O9 | -2.21 1.38 -2.82 | 0.01 0.01 0.00 | 0.00 0.00 | -1.37 -1.37", "O10 | -2.22 -1.31 0.29 | 0.01 -0.01 0.00 | 0.00 0.00 | -1.37 -1.37", "O11 | -2.54 1.45 -0.05 | -0.12 -0.01 -0.01 | 0.04 0.00 | -1.35 -1.37", "In1 | 1.50 2.57 -0.92 | -0.09 -0.07 0.04 | 0.00 0.00 | 1.97 1.95", "In2 | -1.13 2.25 1.34 | 0.07 -0.09 -0.10 | 0.01 0.00 | 1.94 1.96", "O12 | -2.22 3.80 2.27 | 0.02 -0.04 -0.03 | 0.00 0.00 | -1.32 -1.32"]}, "curves_in_HSE06": {"columns": "x | Q in u½Å | the cell's energy in eV above its own minimum, of Mg_In–Mg_In(-1) | of Mg_In–Mg_In(-2). Brackets mark a point that the curve leaves out, as one charge's electrons are changing their state there or before it, and a dash one that wasn't obtained.", "points": ["-1.76 | -5.06 | 2.606 | –", "-1.30 | -3.73 | 1.403 | (4.690)", "-0.85 | -2.46 | 0.605 | 3.392", "-0.43 | -1.23 | 0.149 | 2.171", "0.00 | 0.00 | 0.000 | 1.153", "0.25 | 0.72 | 0.049 | 0.684", "0.50 | 1.44 | 0.187 | 0.322", "0.75 | 2.16 | 0.398 | 0.086", "1.00 | 2.88 | 0.649 | 0.000", "1.32 | 3.82 | (0.976) | 0.175", "1.59 | 4.58 | – | 0.640", "1.84 | 5.30 | – | 1.448", "2.07 | 5.97 | – | 2.659"]}, "host_crystal": {"primitive_cell_Å": ["5.0785 5.0785 5.0785", "5.0785 -5.0785 -5.0785", "-5.0785 5.0785 -5.0785"], "supercell_matrix": [[-1, 1, 0], [-1, -1, -2], [-1, -2, -1]], "nearest_image_Å": 14.4, "means_over_directions_in_r²SCAN": {"optical_permittivity": 4.31, "static_permittivity": 10.5, "mean_longitudinal_optical_phonon_meV": 70}, "masses_of_one_band_and_valley_in_HSE06": {"electron": {"density_of_states": 0.22, "harmonic_mean": 0.22}, "hole": {"density_of_states": 5.0, "harmonic_mean": 4.4}}}, "notes_on_the_results": {"notes_with_values_in_HSE06_unless_they_name_another_method": ["Mg_In–Mg_In(-1) is never the lowest charge (a negative U), by at least 0.27 eV: 0 and -2 are equal at 1.66 eV from the valence band's edge, though their lowest states and its own aren't all on one kind of site.", "In the search for starts this pair at -2 lay above its separated parts at every Fermi level, so there it isn't bound, and would last only while they can't move."]}, "run_times": ["HSE06 relaxation and search for lower electronic states in our DFT code, 3 runs (160 atoms): 25 to 31 s each on one H100.", "HSE06 in our DFT code: both charges' relaxations, the points of both curves, and the searches for lower electronic states (160 atoms): 236 s on one H100.", "HSE06 relaxation of the perfect supercell, and band edges in the primitive cell, in our DFT code (160 atoms): 18 s on one H200.", "HSE06 electron–phonon couplings with the band edges in our DFT code (160 atoms): 253 s on one H100.", "DD-r²SCAN in our DFT code: both charges' relaxations, the points of both curves, and the searches for lower electronic states (160 atoms): 295 s on one H100.", "DD-r²SCAN relaxation of the perfect supercell, and band edges in the primitive cell, in our DFT code (160 atoms): 17 s on one H100.", "HISS in our DFT code: both charges' relaxations, the points of both curves, and the searches for lower electronic states (160 atoms): 287 s on one H100.", "HISS relaxation of the perfect supercell, and band edges in the primitive cell, in our DFT code (160 atoms): 38 s on one H200.", "r²SCAN in our DFT code: both charges' relaxations, the points of both curves, and the searches for lower electronic states (160 atoms): 938 s on 32 vCPUs (Intel Xeon 6975P-C).", "r²SCAN relaxation of the perfect supercell, and band edges in the primitive cell, in our DFT code (160 atoms): 28 s on 32 vCPUs (AMD EPYC)."]}